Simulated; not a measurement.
{"formula": "ZrSi2", "space_group": "Cmcm", "property": "thermal expansion", "method": {"name": "the quasi-harmonic approximation to first order (Grüneisen's relation), by finite displacements in r²SCAN", "program": "Our DFT code for the forces and stresses, with our own scripts for the phonons and their sums", "known_error": "In our test of r²SCAN on 24 metals, mostly elements, the mean coefficient near 300 K was typically 10% from the measured one, and nine in ten were within 27%, while along an axis r²SCAN and PBEsol differed by up to 7 × 10⁻⁶/K in seven metals, and by 17 in a layered one."}, "notes": ["The phonons are frozen waves at one special wavevector, in a supercell of 24 atoms, with the crystal pulled and pushed by up to 0.8%.", "The modes and the stiffness are kept as at 0 K, so above 300 K a real crystal's coefficient usually rises further than these do.", "The full quasi-harmonic approximation, which lets the crystal soften as it swells and here, as a simplification, takes each frequency as a straight line in the strain, is no surer than the first order.", "In our test, a finer set of wavevectors typically moved the Grüneisen parameter of a group of modes by under 0.1, but by up to 0.4, and its mean frequency by up to 6%.", "The listed modes are at the volume of 0 K, and their Grüneisen parameters are for pressure from all sides. A single mode's is less sure than a group's, above all at a low frequency.", "In a metal the axes are much less sure than their mean.", "Left out are defects, melting and other changes of phase, and any anharmonicity beyond the modes' shift with strain.", "A mean coefficient is over the directions, and at one temperature unless a range is named. The bulk moduli are Reuss's bound. Those at 0 and 300 K are the static lattice's at those temperatures' volumes, so they have only the softening that comes from swelling. The modes are grouped by frequency, and their Grüneisen parameters are weighted by heat capacity. Those, the thermal pressures and any compliances are at the volume of 0 K with zero-point motion, and the mean coefficient is the thermal pressure over three times the modulus there.", "Wavevectors q are in the reciprocal axes of the conventional cell."], "structure": {"cell": {"a": 3.687, "b": 14.87, "c": 3.666}, "sites": [["Zr", "4c", 0, 0.1059, 0.25], ["Si", "4c", 0, 0.4483, 0.25], ["Si", "4c", 0, 0.7497, 0.25]], "relaxed_in": "r²SCAN", "starting_structure": "a measured one from the Crystallography Open Database"}, "values": {"mean_linear_expansion_at_300_K_1e-6_per_K": 8.5, "expansion_by_axis_at_300_K_1e-6_per_K": {"a": 10.2, "b": 8.6, "c": 6.8}, "thermal_pressure_by_axis_at_300_K_MPa_per_K": {"a": 3.7, "b": 2.8, "c": 3.4}, "compliances_at_0_K_per_TPa": {"S11": 5.01, "S22": 6.5, "S33": 3.99, "S12": -1.69, "S13": -1.07, "S23": -0.99}, "mean_linear_expansion_by_temperature_1e-6_per_K": {"100 K": 3.8, "200 K": 7.3, "300 K": 8.5, "400 K": 9.1, "500 K": 9.3, "700 K": 9.6, "1000 K": 9.8, "1300 K": 9.9}, "mean_linear_expansion_from_300_to_1000_K_1e-6_per_K": 9.4, "fully_quasi_harmonic_expansion_at_300_K_1e-6_per_K": 8.8, "electrons_part_of_expansion_1e-6_per_K": 0.1, "mean_gruneisen_parameter_at_300_K": 1.48, "mean_frequency_by_third_of_the_modes_cm-1": {"lowest": 163, "middle": 255, "highest": 346}, "gruneisen_parameter_by_third_of_the_modes": {"lowest": 1.4, "middle": 1.6, "highest": 1.4}, "part_of_mean_expansion_by_third_of_the_modes_1e-6_per_K": {"lowest": 2.8, "middle": 3.2, "highest": 2.5}, "thermal_pressure_at_300_K_MPa_per_K": 3.2, "zero_point_swelling_percent_of_volume": 0.53, "volume_at_300_K_Å3_per_atom": 16.92, "density_at_300_K_g_per_cm3": 4.82, "static_bulk_modulus_GPa": 127, "bulk_modulus_at_0_K_GPa": 125, "bulk_modulus_at_300_K_GPa": 123, "heat_capacity_at_constant_pressure_at_300_K_J_per_K_mol_atoms": 22.3, "specific_heat_at_300_K_J_per_g_K": 0.453, "electrons_part_of_heat_capacity_J_per_K_mol_atoms": 0.2, "calculated_wavevectors": [{"at": "q = (1/4, 3/4, 1/4)", "modes_as_cm-1_and_gruneisen_parameter": [[131, 1.0], [136, 1.1], [148, 1.5], [156, 1.3], [202, 1.74], [204, 1.51], [208, 1.67], [223, 1.6], [265, 1.32], [272, 1.42], [281, 1.89], [283, 1.99], [290, 1.25], [310, 1.58], [327, 1.47], [332, 1.62], [372, 1.33], [444, 1.14]]}]}, "measured": ["Measured: density 4.88 g/cm³ (orthorhombic, theoretical density).", "Measured: heat capacity 64.71 J/(mol K) (298.15 K).", "Measured: heat capacity 64.71 J/(mol K), or 21.57 J/(K·mol of atoms) (298.15 K).", "Measured: heat capacity 64.4 J/(mol K) (298 K).", "Measured: linear thermal expansion coefficient 8.6 10⁻⁶/K (rhombic).", "Measured: linear thermal expansion coefficient 8.6 10⁻⁶/K (293 to 1343 K).", "Measured: linear thermal expansion coefficient 8.64 10⁻⁶/K (orthorhombic).", "Measured: linear thermal expansion coefficient 8.3 10⁻⁶/K.", "Measured: linear thermal expansion coefficient 8.7 10⁻⁶/K (orthorhombic, 273 to 1273 K).", "Measured: volume 16.79 Å³/atom (diffraction).", "Measured: volume 16.71 Å³/atom (diffraction)."], "ground_state": {"method": "r²SCAN", "program": "our DFT code", "energy_above_hull_meV_per_atom": 0, "magnetic_order": "none"}, "repeats": [{"of": "quasi-harmonic phonons", "report": ["Thermal expansion, quasi-harmonic to first order, in VASP with r²SCAN: our DFT code's values, corrected by the difference between the two codes, each about its own structure, at one special wavevector. At 300 K the mean linear coefficient is 8.5 × 10⁻⁶/K: 10.2 along a, 8.6 along b and 6.9 along c. At that temperature the mean Grüneisen parameter is 1.48, and the thermal pressure coefficient 3.21 MPa/K. From 300 to 1000 K the mean linear expansion averages 9.4 × 10⁻⁶/K. The bulk modulus at 300 K is 123.3 GPa. Any modes with a negative Grüneisen parameter cancel under 1% of what the rest adds.", "VASP ran the phonons at one special wavevector, not at our DFT code's own set, and its values are our DFT code's, corrected by the difference between the two codes there."], "run_times": {"this_calculation": ["Our DFT code, r²SCAN single point (6 atoms, 896 k-points): 18 s on 4 vCPUs (AMD EPYC).", "Our DFT code, r²SCAN single point, 30 runs (12 atoms, 160 k-points): 7 to 11 s each on 16 vCPUs (AMD EPYC), summing to 4.8 min."]}}], "notes_on_the_results": {"notes": ["The wavevectors were chosen by the learned potentials PET-OMAD and PET-MAD, which give 9.9 and 8.9 × 10⁻⁶/K for the mean coefficient, on structures that the potentials relaxed and DFT didn't. In our tests such a set typically missed a denser one's mean coefficient by 1%, and one time in ten by 4%, and an axis by three times as much.", "No mode at these wavevectors has a negative Grüneisen parameter.", "In DFT the crystal has no imaginary mode at the wavevectors that were calculated for these numbers, near the volume that zero-point motion gives it. The electrons are smeared by 0.25 eV, which can hide an instability that comes from states near the Fermi level. The crystal is stable throughout the zone in the learned potentials PET-OMAD, PET-MAD and PET-OMat, on structures that the potentials relaxed and DFT didn't.", "A separate calculation of its harmonic spectrum, by frozen waves, found no imaginary mode at its own wavevectors."]}, "run_times": {"this_property": ["The learned potential PET-OMAD, relaxation, and quasi-harmonic phonons in supercells (6-atom unit cell): 73 s on 4 vCPUs (Intel Xeon).", "The learned potential PET-MAD, relaxation, and quasi-harmonic phonons in supercells (6-atom unit cell): 1.8 min on 4 vCPUs (Intel Xeon).", "The learned potential PET-OMat, relaxation, and quasi-harmonic phonons in supercells (6-atom unit cell): 73 s on 4 vCPUs (Intel Xeon).", "Our DFT code, r²SCAN single point (6 atoms, 896 k-points): 14 s on 4 vCPUs (AMD EPYC).", "Our DFT code, r²SCAN single point, 75 runs: from 10 s (24 atoms, 72 k-points) to 28 s (6 atoms, 896 k-points) on 16 vCPUs (AMD EPYC), summing to 22 min.", "Together these used 6.3 vCPU-hours."]}}